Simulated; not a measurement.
{"what": "The passage of one N atom through monolayer h-BN with a four-atom hole (one N and its three neighbours) whose 6 rim atoms each carry one H.", "series": ["Non-metal atoms through monolayer h-BN with a four-atom hole (one N and its three neighbours) whose 6 rim atoms each carry one H (the atom changes)", "N atoms through openings in monolayer h-BN (the opening changes)"], "method": "Plane-wave PAW DFT in VASP 6.6.1, with Gaussian smearing of 0.01 eV, and a correction of the energy for the cell's dipole. Structures, and every value that names no other method, are from r²SCAN+rVV10 on Γ alone, at its own lattice constant. Structures, paths and vibrations are on quicker settings (450 eV, coarser grids and softer datasets), and the values under energies are single points at 500 eV. At each minimum and top the next lower total moment was tried too. So was the next higher, if the free guest and the empty sheet have that much, if moments were opposed, or if the gap for turning a spin was under 1.2 eV. Where a low-lying state had two or more unpaired electrons on separate atoms, one start with those opposed was tried as well. The values of HSE06+D3(BJ), rev-vdW-DF2, RPBE+D3(0) are single points at those structures, from r²SCAN+rVV10's lowest spin state and any of another total within 0.4 eV, and not their own minima or saddles. D3 is added by the library dftd3, with no three-body term. The periodic cell is neutral, with one guest, and the sheet free-standing, with no substrate or field. Spin is collinear, with no spin–orbit coupling. Energies are static, with no zero-point or thermal terms, except where they say so.", "search": "The learned potential PET-MAD-S 1.6 proposed the structures: it dropped the atom on up to ten spots of each face (or of one, where they're alike) and put it at 16 random places in the sheet, all within 3.1 Å of the defect's middle, and relaxed 2 ways through, of which 1 had its minima relaxed in DFT. The minima and tops given here were then relaxed in r²SCAN+rVV10, with every atom free and the cell fixed, by our own optimiser. A hop's images were roughly relaxed across it, each with a spring to its proposed place, and its saddle was then converged with no spring. A saddle's order was tested only in the guest's own vibrations. The atom was also dropped into the widest channel in r²SCAN+rVV10 itself, and straight over the potential's best landing if that lay within the sheet and no other drop had reached it. The path is the lowest over all those hops, which may be joined through copies by symmetry. Hops that looked far lower than the highest weren't climbed. No path was tried on which the atom stays behind in place of one of the sheet's, or carries one away, so a lower route may exist.", "lab_check": "This kind missed its only measured barrier: r²SCAN+rVV10 gives 4.2 eV for H through flat graphene, four times the 1.0 eV that one lab infers for it (Sun et al., arXiv:1912.09220), perhaps of another process. H's binding to graphene is within 3% of a value inferred from its lifetime on graphite, and Si's bond in graphene's vacancy within 4% of its imaged length. Six of seven observed sites or moments are right. The exception is H on h-BN, which is seen on B in a thin film, and here rests unbonded. Nothing is checked for the chalcogenides, or for a barrier at a defect.", "known_errors": "The search can miss a lower path or minimum. Two random cases that were searched again, harder and from another seed, gave the same within 1 meV, which is too few to say how often. The cell's size is still untested for atoms. The other functionals are at the main one's lattice constant, so part of their spread is strain. In graphene and h-BN, RPBE gains about 0.8 eV for each Å by which the sheet's bonds lengthen in all, which can be most of a low barrier, and rev-vdW-DF2 a third of that. ", "definitions": "A minimum counts if the guest has pulled none of the sheet's atoms from its place and lies within 3.9 Å of the defect's axis, or else only where no other was found. A landing is the lowest such one that an atom dropped from that side relaxed into, which can lie within the sheet, or any lower one on the paths at over 0.5 Å from the middle on that side, if the way from there has the same top. A barrier is the path's top over that landing, so it leaves out the energy to get away again afterwards. The binding energy is the free atom's and the empty sheet's, less that of the deepest minimum that counts, which needn't lie on the path. A height is over the sheet's middle plane, as that lies about the atom. ", "empty_sheet": {"cell": "B33N35H6", "lattice_constant_A": 2.498, "faces_are_alike": true, "widest_straight_channel_radius_to_the_nuclei_A": 1.78, "buckling_A": 1.87, "cell_moment_muB": 0, "gap_between_the_cells_levels_at_Γ_eV": {"r²SCAN+rVV10": 4.97, "HSE06+D3(BJ)": 5.49}, "about": "It was relaxed from the lowest form that an earlier search, in our DFT code, had found from starts near the plain cut. One whose atoms have hopped to other sites could be lower.", "largest_move_as_the_opening_relaxed_A": 1.53}, "free_atom_moment_muB": {"r²SCAN+rVV10": 3.0, "HSE06+D3(BJ)": 3.0, "rev-vdW-DF2": 3.0, "RPBE+D3(0)": 3.0}, "outcome": "From above the atom relaxes as far as it does from below, so no barrier was found on the way in. What holds it back is the depth of its minimum. Another drop stopped further out, at a height of 2.5 Å and 1.4 eV higher in r²SCAN+rVV10, and the hop in from there wasn't climbed. In r²SCAN+rVV10 the opening holds the atom 1.3 eV more tightly than the perfect sheet's face does, so getting away costs more than passing. The guest is one of the sheet's own elements, so it can fill an empty site, or change places with one of the sheet's atoms. Only its own passage was searched, and such an exchange may be far easier, so no rate is given.", "energies": {"barrier_from_above_eV": {"r²SCAN+rVV10": 0.0}, "binding_energy_eV": {"r²SCAN+rVV10": 1.52, "HSE06+D3(BJ)": 1.58, "rev-vdW-DF2": 1.99, "RPBE+D3(0)": 1.85}, "deepest_minimum_over_half_a_molecule_of_N₂_eV": {"r²SCAN+rVV10": 3.25, "HSE06+D3(BJ)": 3.29, "rev-vdW-DF2": 3.13, "RPBE+D3(0)": 3.18}, "deepest_minimum_over_an_adatom_on_the_perfect_sheet_eV": {"r²SCAN+rVV10": -1.34, "HSE06+D3(BJ)": -1.38, "rev-vdW-DF2": -1.47, "RPBE+D3(0)": -1.44}}, "agreement": {"binding_energy": "The 4 functionals span 0.47 eV (31% of r²SCAN+rVV10's value), and agree on the sign."}, "landing_from_above": {"height_A": -1.04, "nearest_neighbours_A": {"N": [1.32], "B": [1.43]}, "moment_in_the_guest's_paw_sphere_muB": 0.39, "guest_bader_charge_e": -0.9, "largest_move_of_a_sheet_atom_A": 2.02, "sheet_bonds_opened": ["B–N from 1.44 to 2.43 Å"], "cell_moment_muB": {"r²SCAN+rVV10": 1.0, "HSE06+D3(BJ)": 1.0, "rev-vdW-DF2": 1.0, "RPBE+D3(0)": 1.0}, "gap_between_the_cells_levels_at_Γ_eV": {"r²SCAN+rVV10": 1.69, "HSE06+D3(BJ)": 2.73}}, "held_in_the_widest_channel": {"about": "In r²SCAN+rVV10 on the quicker settings, with the atom held at the height at which that is narrowest, and all else roughly relaxed on a spring. It needn't be a minimum or a saddle.", "over_the_free_atom_eV": 0.42}, "lower_minimum_with_an_atom_of_the_sheet_out_of_its_place": {"under_the_deepest_that_counts_on_the_quicker_settings_eV": 0.89, "height_A": -1.26, "from_the_axis_A": 1.58, "nearest_neighbours_A": {"H": [1.02], "N": [1.36]}, "sheet_bonds_opened": ["H–N from 1.01 to 1.92 Å"]}, "structures": {"about": "Cartesian positions in Å, from r²SCAN+rVV10, of the guest and then of 24 of the sheet's atoms about its way.", "cell": [[14.99, 0.0, 0.0], [-7.495, 12.982, 0.0], [0.0, 0.0, 14.0]], "empty": ["B -2.49 2.89 -0.25", "N -1.26 2.26 -0.65", "N -2.49 4.33 -0.12", "N 1.31 -2.20 0.04", "N 2.56 -0.04 -0.02", "B 0.00 2.96 -0.66", "N 1.26 2.32 -0.93", "B -1.24 5.06 -0.17", "N 0.00 4.36 -0.33", "B 2.53 -1.46 0.01", "B 2.51 2.92 -0.55", "N -4.99 -0.01 0.12", "N -3.77 -2.18 0.33", "B -3.75 0.71 0.25", "N -2.59 -0.04 0.66", "N -3.71 2.14 0.00", "B -2.56 -1.48 0.67", "N -1.39 -2.25 0.94", "H -0.58 -1.80 1.33", "H -1.76 0.47 0.91", "H -1.29 1.28 -0.89", "H 1.27 1.39 -1.31", "H 1.70 0.47 0.15", "H 0.45 -1.71 -0.14"], "landing_from_above": ["N -2.04 2.04 -1.43", "B -2.71 2.84 -0.44", "N -0.87 2.37 -1.95", "N -2.54 4.29 -0.28", "N 1.29 -2.23 -0.24", "N 2.54 -0.06 -0.31", "B 0.20 3.09 -1.28", "N 1.48 2.48 -1.36", "B -1.28 5.00 -0.35", "N 0.01 4.33 -0.57", "B 2.51 -1.48 -0.21", "B 2.60 2.97 -0.62", "N -5.04 -0.02 0.42", "N -3.80 -2.19 0.52", "B -3.79 0.71 0.43", "N -2.59 -0.04 0.68", "N -3.79 2.15 0.23", "B -2.57 -1.47 0.71", "N -1.36 -2.23 0.85", "H -0.51 -1.75 1.11", "H -1.72 0.47 0.70", "H -0.62 1.77 -2.74", "H 1.56 1.59 -1.84", "H 1.66 0.44 -0.29", "H 0.43 -1.76 -0.45"]}, "run_times": ["r²SCAN+rVV10 relaxations of the perfect sheet's unit in VASP, at eight lattice constants (2 atoms): 412 s on 8 vCPUs (AMD EPYC).", "r²SCAN+rVV10 relaxation in VASP, with any trials of other spin states, 13 runs (74 to 75 atoms): 280 to 15,688 s each on 16 vCPUs (AMD EPYC, Intel Xeon).", "a search for resting places and paths, by the learned potential PET-MAD-S 1.6 (75 atoms): 3,470 s on 8 vCPUs (Intel Xeon).", "r²SCAN+rVV10 relaxation of one image across its path, in VASP (75 atoms): 2,523 s on 16 vCPUs (AMD EPYC).", "single points in VASP, with any trials of other spin states, by r²SCAN+rVV10, rev-vdW-DF2, RPBE+D3(0), 2 runs (74 to 75 atoms): 448 to 1,257 s each on 16 vCPUs (AMD EPYC).", "single points in VASP, with any trials of other spin states, by r²SCAN+rVV10, HSE06+D3(BJ), 2 runs (74 to 75 atoms): 251 to 827 s each on 32 vCPUs (Intel Xeon).", "single points in VASP, with any trials of other spin states, by r²SCAN+rVV10, rev-vdW-DF2, RPBE+D3(0), 2 runs (1 to 2 atoms): 128 to 479 s each on 8 vCPUs (AMD EPYC).", "single points in VASP, with any trials of other spin states, by r²SCAN+rVV10, HSE06+D3(BJ), 2 runs (1 to 2 atoms): 149 to 303 s each on 8 vCPUs (AMD EPYC).", "single points in VASP, with any trials of other spin states, by r²SCAN+rVV10 (1 atoms): 145 s on 8 vCPUs (AMD EPYC).", "r²SCAN+rVV10 relaxation in VASP, with any trials of other spin states (2 atoms): 235 s on 8 vCPUs (AMD EPYC)."]}